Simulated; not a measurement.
{"material": "amorphous Si₄₃B₄₀P₁₇ oxide", "family": "silicate glasses and oxynitrides", "design": {"base": "Si", "second": "P", "second_percent": 17, "third": "B", "third_percent": 40, "fourth": null, "fourth_percent": 0, "nitrogen": 0}, "nominal_atomic_percent": {"B": 13.86, "O": 65.34, "P": 5.89, "Si": 14.9}, "method": "One cell of this glass, which learned potentials quenched from the melt and DFT then relaxed. One cell's values scatter about the glass's. Springs kept the hot anions from pairing. So fast a quench leaves more disorder than a real glass has, and the composition may really crystallise or unmix. VASP then calculated the cells in r²SCAN+rVV10 at one k-point, without spin. A cell counts as relaxed if no force is over 0.15 eV/Å. A learned potential proposes how the ions follow a strain or a field, and directions in which it slides are pinned. That can leave one cell's modulus a fifth too high. The moduli are Voigt's averages, an upper bound. Neighbours are counted within 1.32 times the cation's usual distance to its three nearest anions, and their means are over the cations. The mean bond length averages each kind of bond's median. The formation energy is from the elements' crystals and molecules, whose runs had their own cutoff and k-meshes, with no correction. The electrons' responses are plain r²SCAN's. The spectrum is of independent electrons on a finer mesh, with the empty bands raised by HSE06's shift. Tauc's line is fitted where α is 30,000 to 200,000 per cm, and no gap is given where it ends well below the cells' lowest transitions. The index is at 633 nm, from ε∞ in a finite field, with that spectrum's dispersion.", "check_against_measurements": {"summary": "Against measurements on dense films and bulk glasses of oxides and oxynitrides, this method's mean error, and its root-mean-square error in a change, were: density 1% low and 5% (45 cases); Young's modulus 18% low and 21% (29 cases); index 1% high and 3% (34 cases); dielectric constant κ 3% low and 37% (76 cases); Tauc gap 13% low and 23% (31 cases, and 1 with no value). Over amorphous materials of all sorts, they were 1% high and 2% for 50 bond lengths, and 1% high and 13% for 53 coordination numbers. No formation energy or thermal conductivity was compared.", "properties": {"density": {"bar": "met", "least_change_taken_as_resolved": "12%"}, "Young's modulus": {"bar": "missed, with an error in a change of 21% (23% among films), against a bar of 11% and 64% for predicting no change", "least_change_taken_as_resolved": "26%"}, "refractive index": {"bar": "missed, with an error in a change of 4.1% among films, against a bar of 3.5% and 19% for predicting no change", "least_change_taken_as_resolved": "7%"}, "dielectric constant κ": {"bar": "missed, with an error in a change of 37% (45% among films), against a bar of 15% and 90% for predicting no change", "least_change_taken_as_resolved": "57%"}, "Tauc gap": {"bar": "missed, with an error in a change of 23%, against a bar of 9% and 39% for predicting no change", "least_change_taken_as_resolved": "26%"}, "mean bond length": {"bar": "missed, with an error in a change of 2.7% among films, against a bar of 2% and 22% for predicting no change", "least_change_taken_as_resolved": "4%"}, "mean coordination number": {"bar": "missed, with an error in a change of 13% (15% among films), against a bar of 10% and 69% for predicting no change", "least_change_taken_as_resolved": "17%"}}}, "atoms_in_the_cell": {"B": 14, "O": 66, "P": 6, "Si": 15}, "density_g_per_cm3": 2.245, "youngs_modulus_gpa": 56.034, "mean_coordination": 3.657, "mean_bond_length_angstrom": 1.52, "formation_energy_ev_per_atom": -2.66, "static_dielectric_constant": 3.993, "refractive_index": 1.493, "tauc_gap_ev": 7.548, "bulk_modulus_gpa": 32.703, "shear_modulus_gpa": 23.07, "electronic_dielectric_constant": 2.205, "hse06_gap_between_levels_at_gamma_ev": 6.632, "failures": [], "structure_from_the_learned_potential": {"cubic_cell_side_angstrom": 11.041, "positions_angstrom": {"B": [[6.167, 2.441, 2.929], [4.869, 6.32, 9.941], [4.038, 8.445, 10.958], [2.028, 2.716, 4.756], [4.754, 9.362, 2.056], [6.496, 3.094, 8.879], [7.276, 1.951, 5.034], [0.417, 7.738, 3.428], [3.889, 7.67, 6.31], [0.042, 8.947, 1.498], [3.292, 5.069, 0.327], [9.647, 10.945, 2.111], [0.25, 10.809, 6.456], [1.627, 5.176, 9.526]], "O": [[10.409, 2.059, 9.718], [10.04, 0.532, 0.87], [2.644, 2.192, 5.86], [4.22, 7.494, 10.002], [0.239, 9.185, 0.175], [4.088, 8.553, 7.313], [7.077, 3.875, 9.886], [9.583, 6.029, 1.891], [4.493, 10.405, 8.911], [0.087, 9.465, 6.563], [4.12, 10.775, 1.896], [10.568, 3.888, 0.598], [2.066, 5.328, 10.811], [8.415, 9.88, 7.175], [10.315, 7.326, 4.03], [3.339, 4.6, 1.602], [3.901, 8.101, 5.013], [7.966, 3.128, 5.029], [3.608, 10.984, 6.642], [8.383, 5.854, 8.374], [3.685, 6.328, 6.57], [8.419, 8.195, 9.247], [5.006, 8.725, 0.816], [10.539, 0.466, 5.543], [10.335, 9.693, 2.312], [6.032, 1.824, 8.997], [6.433, 3.909, 7.743], [0.864, 4.957, 2.635], [10.219, 7.366, 7.8], [1.642, 4.776, 6.272], [1.558, 7.989, 4.218], [0.639, 7.846, 2.085], [8.075, 1.392, 10.468], [8.029, 8.023, 2.803], [10.07, 6.496, 10.196], [2.913, 1.785, 8.528], [7.635, 9.754, 4.709], [9.546, 3.716, 2.986], [9.644, 10.611, 9.393], [10.105, 0.878, 3.188], [1.666, 2.601, 10.751], [1.492, 7.279, 6.743], [4.462, 5.229, 10.672], [5.855, 9.479, 2.895], [1.374, 10.924, 3.956], [5.876, 10.082, 6.699], [8.142, 5.656, 4.022], [1.657, 0.061, 10.088], [2.732, 3.601, 3.968], [5.185, 2.069, 1.988], [1.246, 8.785, 8.863], [1.124, 0.438, 7.251], [7.033, 10.351, 9.319], [3.548, 8.573, 2.673], [2.826, 9.041, 11.032], [3.092, 6.205, 3.545], [5.939, 6.24, 9.097], [0.595, 4.364, 9.221], [7.467, 1.039, 6.022], [2.349, 5.813, 8.541], [6.353, 1.653, 4.029], [3.776, 1.448, 0.063], [0.773, 2.303, 4.327], [6.863, 3.592, 2.743], [8.207, 10.687, 2.269], [5.926, 0.372, 0.326]], "P": [[2.212, 5.906, 6.982], [4.723, 0.871, 1.122], [0.238, 0.795, 4.158], [9.335, 6.938, 9.025], [4.546, 10.067, 7.486], [3.017, 7.735, 3.779]], "Si": [[7.005, 5.091, 8.77], [2.499, 1.413, 10.063], [10.43, 4.65, 1.994], [9.592, 0.851, 10.438], [7.365, 10.465, 6.095], [2.554, 1.147, 7.072], [0.501, 8.284, 7.551], [2.433, 4.791, 2.927], [1.496, 9.506, 10.293], [0.231, 3.247, 10.361], [6.713, 0.727, 9.991], [8.418, 9.76, 8.779], [8.982, 6.806, 3.19], [7.453, 9.524, 3.097], [8.138, 4.057, 3.702]]}}, "structure_relaxed_by_dft": {"cubic_cell_side_angstrom": 11.03, "positions_angstrom": {"B": [[6.163, 2.438, 2.935], [4.87, 6.303, 9.903], [4.042, 8.437, 10.936], [2.033, 2.723, 4.757], [4.737, 9.359, 2.055], [6.498, 3.058, 8.846], [7.265, 1.948, 5.046], [0.412, 7.734, 3.436], [3.892, 7.669, 6.302], [0.036, 8.944, 1.5], [3.29, 5.064, 0.316], [9.631, 10.95, 2.112], [0.246, 10.798, 6.439], [1.621, 5.176, 9.51]], "O": [[10.385, 2.061, 9.702], [10.023, 0.543, 0.866], [2.647, 2.204, 5.865], [4.247, 7.489, 9.983], [0.23, 9.172, 0.174], [4.082, 8.556, 7.303], [7.069, 3.847, 9.864], [9.561, 6.032, 1.898], [4.493, 10.394, 8.92], [0.079, 9.453, 6.545], [4.104, 10.774, 1.896], [10.546, 3.899, 0.594], [2.059, 5.328, 10.796], [8.41, 9.857, 7.175], [10.3, 7.321, 4.04], [3.341, 4.603, 1.597], [3.892, 8.104, 5.003], [7.966, 3.12, 5.034], [3.616, 10.981, 6.653], [8.402, 5.819, 8.381], [3.692, 6.323, 6.561], [8.441, 8.16, 9.233], [5.003, 8.728, 0.813], [10.518, 0.472, 5.528], [10.323, 9.698, 2.318], [6.022, 1.791, 8.963], [6.454, 3.881, 7.704], [0.866, 4.967, 2.632], [10.224, 7.328, 7.779], [1.646, 4.782, 6.255], [1.561, 7.991, 4.215], [0.628, 7.841, 2.09], [8.053, 1.369, 10.437], [8.011, 8.022, 2.814], [10.104, 6.48, 10.176], [2.903, 1.794, 8.532], [7.617, 9.745, 4.715], [9.544, 3.725, 2.997], [9.642, 10.587, 9.386], [10.096, 0.905, 3.179], [1.644, 2.596, 10.756], [1.513, 7.28, 6.728], [4.454, 5.213, 10.634], [5.834, 9.476, 2.902], [1.366, 10.938, 3.955], [5.876, 10.072, 6.72], [8.124, 5.654, 4.034], [1.654, 0.057, 10.077], [2.734, 3.608, 3.966], [5.187, 2.063, 1.986], [1.228, 8.773, 8.85], [1.13, 0.431, 7.232], [7.024, 10.296, 9.328], [3.536, 8.563, 2.659], [2.817, 9.013, 11.007], [3.087, 6.213, 3.539], [5.938, 6.209, 9.05], [0.593, 4.355, 9.201], [7.455, 1.04, 6.041], [2.346, 5.811, 8.521], [6.344, 1.648, 4.037], [3.758, 1.457, 0.082], [0.77, 2.315, 4.332], [6.861, 3.589, 2.746], [8.187, 10.689, 2.276], [5.903, 0.371, 0.324]], "P": [[2.222, 5.904, 6.968], [4.712, 0.878, 1.124], [0.228, 0.82, 4.156], [9.353, 6.908, 9.011], [4.545, 10.06, 7.495], [3.015, 7.736, 3.772]], "Si": [[7.01, 5.061, 8.743], [2.487, 1.416, 10.066], [10.42, 4.656, 1.994], [9.576, 0.848, 10.419], [7.359, 10.456, 6.104], [2.556, 1.154, 7.073], [0.501, 8.269, 7.526], [2.437, 4.794, 2.923], [1.487, 9.49, 10.279], [0.217, 3.248, 10.348], [6.69, 0.695, 9.971], [8.417, 9.728, 8.779], [8.962, 6.804, 3.201], [7.43, 9.524, 3.103], [8.133, 4.054, 3.71]]}}, "run_times": ["melt and quench on the learned potential PET-MAD-S 1.6 (with VASP's single points, to correct its pressure), 6 runs (101 atoms): 6,108 to 8,618 s each on 4 vCPUs (AMD EPYC).", "r²SCAN+rVV10 relaxation in VASP, 6 runs (101 atoms): 380 to 706 s each on 16 vCPUs (AMD EPYC).", "r²SCAN response to a field in VASP, 4 runs (101 atoms): 856 to 2,217 s each on 16 vCPUs (AMD EPYC, Intel Xeon).", "r²SCAN response to a field in VASP (again, by damped steps, as the Born charges had missed their sum rule), 3 runs (101 atoms): 2,319 to 3,223 s each on 16 vCPUs (AMD EPYC).", "r²SCAN+rVV10 force constants in VASP, 4 runs (101 atoms): 553 to 662 s each on 16 vCPUs (AMD EPYC).", "r²SCAN+rVV10 elastic constants in VASP, 6 runs (101 atoms): 728 to 1,139 s each on 16 vCPUs (AMD EPYC, Intel Xeon).", "HSE06 levels in VASP, 4 runs (101 atoms): 106 to 239 s each on 16 vCPUs (AMD EPYC).", "r²SCAN optical spectrum in VASP, 4 runs (101 atoms): 390 to 899 s each on 16 vCPUs (AMD EPYC, Intel Xeon)."]}